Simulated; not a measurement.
{"step": "MoH2(EtCp)2* → MoH2(EtCp)* + (EtCp)*", "covered_by": "H*, 16 in the cell, or 9.1 a nm²", "abbreviations": {"EtCp": "ethylcyclopentadienyl, C7H9"}, "face": "Mo(110)", "about": "Part of a network of reactions for the thermal atomic layer deposition of Mo on itself. The slab was cut from the crystal at rev-vdW-DF2's lattice (a = 3.149 Å), and is 6.7 Å thick, with its lowest 50% of atoms held. In rev-vdW-DF2's tests of this slab with Cl, CO and an adatom, a finer k-mesh than the energies' moved an energy of adsorption by up to 0.03 eV (1.5%), a wider cell (where the site was the same) by 0.02 eV (0.8%), and more held layers by 0.02 eV (0.9%), where the percentages are of those energies' mean size. ", "method": "Plane-wave PAW DFT in our DFT code. rev-vdW-DF2 made the structures and vibrations, from starts that learned potentials proposed, and r²SCAN+rVV10, optB88-vdW and RPBE are single points on those structures. optB88-vdW is close kin to rev-vdW-DF2, so their agreement shows little. RPBE has no dispersion, so it binds large fragments too weakly, to the slab and to each other. A star marks what is adsorbed. Energies are electronic, with no zero-point energy unless they say so. PET-MAD ran with D3 dispersion. The slab is Mo100, with its lowest 50 atoms held, in a cell of 1.75 nm² by 25 Å, with a dipole correction. Its k-mesh is 2×2 shifted for structures and 3×3 for energies, which are extrapolated from a Gaussian smearing of 0.2 eV. Each energy had a search for lower electronic states. rev-vdW-DF2's also tested for a magnet, and the other methods have spin only where it found one. In a bond or a structure the slab's atoms are marked (s) and the layer's (l), and z is from the slab's highest atom under the layer alone. Atoms count as bonded within 1.22 times the sum of their covalent radii plus 0.1 Å, and hollows of different stacking aren't told apart. Wavenumbers are with the slab held still, so by the reduced mass the stretch of a bond to one of its atoms is too low, by up to about half where that atom is much the lighter. The layer is held still too, so the stretch of a heavy atom's bond to one of its light atoms can be several times too low. The layer's copies are spectators, and whatever the equation names is added to them. Every structure has that same count, which stay whole on the slab but are arranged anew, and its energy is taken against the layer alone, as its own search arranged it, which needn't be the lowest way. What is added can squeeze the spectators into the rest of a small cell, which can cost more than on a wide face at this coverage. Only a metal atom that is added, bare or in a complex, may bond to spectators, and not if one of its ligands is their like. Any other bond to one counts as another species, and so as another step. Whether such a layer would form, or last at a process's temperature, isn't tested here. Each reactant and product is at its lowest found, in a cell of its own with the whole layer. But MoH2(EtCp)2* was sought by landing the free molecule, so a lower form may lie behind a barrier. A path may pass through such a form, and the values still count from the given one.", "the_layer_alone_in_rev-vdW-DF2": {"copies_by_their_bonds": {"H to 3 Mo": 16}}, "search": "The learned potential PET-MAD began 32 scans, tried tops in 64 further arrangements of the spectators, and refined the lowest. DFT tried 3 of its lowest paths, and a lower one may exist. Moves between sites, of the spectators too, are taken to be faster than the step.", "known_errors": ["Against 15 barriers of small molecules on Ru, Rh, Ir and NiAl, derived from measurements (three are those of functionals that match molecular beams, one of them RPBE), the mean absolute error was 0.41 eV (46% of the mean size) in rev-vdW-DF2, 0.50 (55%) in r²SCAN+rVV10, 0.35 (39%) in optB88-vdW and 0.16 (18%) in RPBE. On average rev-vdW-DF2 put the 7 from the gas 0.56 eV (77%) too low, the 5 splittings on the surface 0.29 eV (31%) too low and the 3 recombinations 0.28 eV (22%) too high. In rev-vdW-DF2, 29 differences between them of over 0.2 eV (0.87 on average) were 58% off, and 86% had the right sign. So rev-vdW-DF2 missed our pass mark (0.2 eV and 25%, with differences under 50% off and 85% right in sign). RPBE met it. Trends between faces are barely tested. No measured case had a halogen, a precursor or a large ligand, or was on Mo or a silicide.", "In all 26 whole reactions that were checked against tabulated enthalpies (of metal halides, carbonyls and RuO₄), all four methods put the way from the gaseous precursor to the film too far uphill, by a mean 1.6 to 1.9 eV a molecule (47% to 57% of the mean size). Their spread doesn't show this error, and how it's shared among the steps is unknown.", "That check is of clean faces. Among spectators only two values were checked, water's binding among O on Ru and CO's barrier to burning among O on Rh (with 0.44 of a layer, against the measured 0.5), and the mean absolute error was 0.18 eV (20% of the mean size) in rev-vdW-DF2, 0.33 (37%) in r²SCAN+rVV10, 0.18 (21%) in optB88-vdW and 0.27 (30%) in RPBE. These are too few for a pass.", "A lower arrangement may exist. A fragment that is no step's reactant has seldom had such a start.", "Of 161 random states and tops on covered faces, a search twice as long from another seed found one lower by over 0.1 eV for 29 (18%), by 1.12 eV at most, and only a higher one for 25. It found one for 1 of the 2 that had none.", "In 14 random cases with no spin in the narrower cells, VASP's r²SCAN+rVV10 gave the saddles' heights over their two ends within 0.008 eV of this program's on average (1.0% of their mean size), and 0.04 eV at worst."], "outcome": "On the lowest proposed path DFT couldn't converge this step's saddle, so the barrier is only an estimate, which may be too high or too low. The top is no stationary point: DFT relaxed it with its reacting coordinates held where PET-MAD's path was highest, and with springs on any other bond within the adsorbate that was about to part. ", "top_above_the_reactants_eV": {"clean": {"rev-vdW-DF2": 0.36, "r²SCAN+rVV10": 0.38, "optB88-vdW": 0.28, "RPBE": 0.42}}, "top_above_the_free_molecule_eV": {"clean": {"rev-vdW-DF2": -4.41, "r²SCAN+rVV10": -4.84, "optB88-vdW": -4.31, "RPBE": -1.75}}, "entrance": "PET-MAD pressed the molecule through the layer onto the slab and lifted it off in several ways, and DFT relaxed only the highest point of the lowest one or two, with the height of its centre held and springs that keep its bonds from stretching far, which can raise it. A point whose layer then moved by over 0.8 Å is passed over, so the easiest way in may be lower. It lay 2.0 Å from the slab, and at -0.92 eV against the free molecule in rev-vdW-DF2. So no clear barrier over the gas was seen, but the potential may hide one further in.", "in_rev-vdW-DF2": {"apart": {"MoH2(EtCp)2*": "Mo to 4 Mo; C to 1 Mo (×2); C to 2 Mo (×2); C to 3 Mo; H to 1 Mo (×2)"}, "at_the_top": {"bonds_to_the_slab_Å": {"Mo1–Mo(s)": [2.56, 2.65, 2.69, 3.22], "C9–Mo(s)": [2.27], "C10–Mo(s)": [2.37], "C12–Mo(s)": [2.37], "C14–Mo(s)": [2.37, 2.49], "C16–Mo(s)": [2.42, 2.45, 2.65], "H34–Mo(s)": [1.89], "H35–Mo(s)": [1.96, 2.06]}, "own_bonds_Å": {"C2–C6": 1.54, "C6–C9": 1.51, "C9–C10": 1.44, "C10–C12": 1.45, "C12–C14": 1.47, "C9–C16": 1.48, "C14–C16": 1.52, "C18–C22": 1.53, "Mo1–C25": 2.43, "C22–C25": 1.5, "Mo1–C26": 2.37, "C25–C26": 1.43, "Mo1–C28": 2.33, "C26–C28": 1.43, "Mo1–C30": 2.33, "C28–C30": 1.43, "Mo1–C32": 2.39, "C25–C32": 1.42, "C30–C32": 1.43, "Mo1–H34": 1.83, "Mo1–H35": 1.88}, "bader_charge_e": -1.28, "bader_charges_e": {"Mo1": 0.75, "C2": 0.03, "C6": 0.06, "C9": -0.15, "C10": -0.2, "C12": -0.18, "C14": -0.29, "C16": -0.35, "C18": 0.03, "C22": 0.07, "C25": -0.1, "C26": -0.15, "C28": -0.14, "C30": -0.14, "C32": -0.14}, "work_function_eV": {"the_layer_alone": 4.84, "with_it": 3.95}, "wavenumbers_cm-1": "59i 54 56 59 74 85 89 100 106 127 137 165 183 184 209 225 243 250 284 315 325 331 358 368 414 485 500 545 581 584 585 623 672 719 744 758 766 773 778 782 785 821 831 866 867 882 893 895 927 948 971 1004 1008 1026 1029 1035 1045 1048 1055 1061 1101 1177 1196 1205 1207 1214 1220 1248 1266 1274 1285 1304 1307 1346 1351 1359 1365 1375 1385 1411 1421 1423 1437 1442 1448 1448 1466 2908 2917 2926 2932 2938 2941 2964 2991 2996 3007 3011 3013 3062 3071 3119 3134 3139 3150", "to_the_nearest_spectators_Å": ["H8–H(l) 2.29", "H7–H(l) 2.41", "H17–H(l) 2.48"]}}, "doubts": ["Some of these results are doubtful; see the notes after them."], "notes_on_the_results": {"doubts": ["MoH2(EtCp)2* has a ring that lies on the surface, and holds its Mo by only one carbon, so it's well on the way to splitting.", "MoH2(EtCp)2* on the clean face has a ring that lies on the slab, and holds its Mo by only one carbon, so it's well on the way to splitting.", "On PET-MAD 36 of 112 starts of MoH2(EtCp)2* on the clean face broke up, so it may split as it lands. Its state is only the lowest that stayed whole."]}, "run_times": ["a search for a fragment's layers with the learned potential PET-MAD (142 atoms): 2,122 s on 16 vCPUs (AMD EPYC).", "anneals by molecular dynamics, and relaxations with a learned potential, and not DFT (116 atoms): 119 s on one shared H100.", "relaxations with a learned potential, and not DFT (116 atoms): 2 s on one shared H100.", "rev-vdW-DF2 relaxation of a slab in our DFT code, 4 runs (116 atoms): 77 to 88 s each on 16 vCPUs (AMD EPYC).", "rev-vdW-DF2 single point on a slab in our DFT code, with a search for lower electronic states, 3 runs (116 to 151 atoms): 43 to 1,747 s each on 16 vCPUs (AMD EPYC, Intel Xeon).", "a search for a fragment's poses with the learned potential PET-MAD (135 atoms): 2,221 s on 16 vCPUs (Intel Xeon).", "a search for a step's saddles with the learned potential PET-MAD, 2 runs (135 to 151 atoms): 2,409 to 2,682 s each on 16 vCPUs (AMD EPYC, Intel Xeon).", "a search for a fragment's poses among spectators with the learned potential PET-MAD (151 atoms): 2,245 s on 16 vCPUs (Intel Xeon).", "rev-vdW-DF2 search for a saddle and its ends in our DFT code, with the learned potential PET-MAD choosing the steps (151 atoms): 37,123 s on 16 vCPUs (Intel Xeon).", "a run of our DFT code that needed more memory (116 atoms): 374 s on 16 vCPUs (AMD EPYC).", "rev-vdW-DF2 single point on a slab in our DFT code, with a search for lower electronic states (116 atoms): 253 s on 32 vCPUs (AMD EPYC).", "r²SCAN+rVV10 single point on a slab in our DFT code, with a search for lower electronic states, 2 runs (116 to 151 atoms): 295 to 718 s each on 16 vCPUs (AMD EPYC, Intel Xeon).", "optB88-vdW single point on a slab in our DFT code, with a search for lower electronic states, 2 runs (116 to 151 atoms): 85 to 189 s each on 16 vCPUs (AMD EPYC, Intel Xeon).", "RPBE single point on a slab in our DFT code, with a search for lower electronic states, 2 runs (116 to 151 atoms): 61 to 127 s each on 16 vCPUs (AMD EPYC, Intel Xeon).", "rev-vdW-DF2 force constants of an adsorbate by finite differences in our DFT code, 6 runs (151 atoms): 2,255 to 6,328 s each on 16 vCPUs (Intel Xeon)."]}